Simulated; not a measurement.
{"material": "P6₃/mmc Ti₂AlN(0001) on P4/mmm TiAlN₂(001) [rock salt (100)]", "family": "joints between two conductors", "design": {"substrate": "TiAlN2", "film": "Ti2AlN", "fit": 1}, "method": "One abrupt interface between two stoichiometric slabs in vacuum, at 0 K, with the film strained to the substrate. Indices are on the axes of each space group's standard setting. Each crystal was relaxed beforehand in r²SCAN+rVV10 in VASP. The learned potential PET-MAD ranked its faces and endings, and with D3 chose the arrangement, and but for magnetic metals and some other magnets set the film's thinning and inner displacements and each slab's far face, which DFT holds as they are. r²SCAN+rVV10 in our DFT code (PAW, 480 eV, dipole correction) relaxed up to 6 Å on each side of the interface, and the same atoms of each slab alone, for up to three pairs of endings. The values are those of the pair with the highest work of separation less the cost of its two cuts, which is the potential's less what the bare slabs gain in DFT.", "check_against_measurements": {"summary": "The works were compared with published values for 30 pairs. The 6 pairs of solid elements, whose values rest on estimated surface energies, were 0.27 J/m² off (root mean square), but the 24 of a metal on a carbide, nitride or boride, mostly measured as liquid drops and then raised by 28% (the median by which the solid metals' calculated surface energies exceed their liquids' measured surface tensions), were 1.3 J/m² too high on average, and their differences hardly beat predicting none (1.15 against 1.26 J/m²). The work functions of 41 faces, nearly all of elements, were 0.31 eV off, and 0.11 eV too low on average. Works between other compounds, and the distance, are unchecked. About a fifth of the library was added after this comparison: most of its magnets, ordered alloys and semimetals, every crystal of over 24 atoms, and those with Pr, Nd or a noble gas.", "properties": {"work of separation": {"bar": "missed, with an error in a change of 1.18 J/m², against a bar of 0.45 and 1.44 for predicting no change", "least_change_taken_as_resolved": "1.45 J/m²"}, "contact potential": {"bar": "missed, with an error in a change of 0.41 eV, against a bar of 0.30 and 0.82 for predicting no change", "least_change_taken_as_resolved": "0.45 eV"}}}, "warnings": ["Under this face, TiAlN₂'s ordered cell has planes with unlike shares of Al and Ti, where a random alloy's are alike. So its bare levels and the values belong to this ordering and ending, and needn't be the alloy's.", "TiAlN₂ is a small ordered cell, which stands for a crystal whose mixed atoms are usually disordered.", "Nothing tests how far the two crystals would react in time, or whether this interface could be grown. Other faces, endings or oxygen contents can give very different values."], "substrate": {"formula": "TiAlN2", "space_group": "P4/mmm", "lattice_lengths_A": [2.923, 2.923, 4.207], "face": "(001)", "cells_in_the_ending": 1, "outer_planes_before_relaxing": "TiN, AlN at 2.1 Å", "on_the_relaxed_bare_face": "each element's outermost atom lies at a depth of 0.0 Å for N, 0.0 Å for Ti and 2.1 Å for Al", "bare_work_function_eV": 1.65}, "film": {"formula": "Ti2AlN", "space_group": "P6_3/mmc", "lattice_lengths_A": [2.975, 2.975, 13.605], "face": "(0001)", "cells_in_the_ending": 1, "outer_planes_before_relaxing": "Ti, N at 1.2 Å, Ti at 2.3 Å", "on_the_relaxed_bare_face": "each element's outermost atom lies at a depth of 0.0 Å for Ti, 1.2 Å for N and 4.6 Å for Al", "note": "The lattice lengths are the unstrained crystal's, and the bare levels the strained film's.", "bare_work_function_eV": 4.87}, "fit": "8 cells of Ti₂AlN(0001) on 7 of TiAlN₂(001), with [11-20] along [100], in 59.8 Å² and 148 atoms; the film is strained by −0.7% and −1.7% in the plane and +0.8% along its normal", "values": {"work_of_separation_J_per_m2": 3.12, "shortest_distance_across_A": 2.48, "contact_potential_eV": 3.22}, "standard_errors": {}, "definitions": {"work_of_separation_J_per_m2": "The energy to part the interface into two relaxed slabs, with the film still strained.", "shortest_distance_across_A": "The shortest distance between an atom of the substrate and one of the film.", "contact_potential_eV": "The film's work function less the substrate's, on the bare faces that join."}, "search": ["the learned potential PET-MAD, with D3's dispersion, relaxed 32 placings of 4 pairs of endings, and has a work of separation of 3.35 J/m² for this one", "TiAlN₂ ends, before relaxing and in one cell of its face, in TiN, AlN at 2.1 Å", "Ti₂AlN ends, before relaxing and in one cell of its face, in Ti, N at 1.2 Å, Ti at 2.3 Å", "TiAlN₂'s indices are on its ordered cell's axes, and its (001) is the (100) face of its parent rock salt"], "other_endings": ["in the same DFT with TiAlN₂ ending in AlN, TiN at 2.1 Å, which ranks 0.15 J/m² behind: contact potential +2.28 eV and work of separation 2.96 J/m², with a bare work function of 2.59 eV for TiAlN₂ and Ti–N nearest across (its joined cell's furthest atom, of Al, moved 1.60 Å; less sure, for a rearranged joined cell and the start of a reaction or of mixing)"], "bonding": "shortest distance across 2.48 Å (Ti–N, the film's atom first); contacts within 1.17 times their covalent radii and 0.7 Å of both atoms' shortest: Ti–N 8.4 per nm² at 2.48–2.58 Å, Ti–Ti 25.1 per nm² at 2.64–3.22 Å", "structure": {"cell_A": [[2.923, 0.0, 0.0], [0.0, 20.464, 0.0], [0.0, 0.0, 38.4]], "symbols": "Al N Ti N Al N Ti N Al N Ti N Al N Ti N Al N Ti N Al N Ti N Al N Ti N Al N Ti N Al N Ti N Al N Ti N Al N Ti N Al N Ti N Al N Ti N Al N Ti N Al N Ti N Al N Ti N Al N Ti N Al N Ti N Al N Ti N Al N Ti N Al N Ti N Al Ti N Ti Al Ti N Ti Al Ti N Ti Al Ti N Ti Al Ti N Ti Al Ti N Ti Al Ti N Ti Al Ti N Ti Al Ti N Ti Al Ti N Ti Al Ti N Ti Al Ti N Ti Al Ti N Ti Al Ti N Ti Al Ti N Ti Al Ti N Ti", "substrate_atoms": 84, "positions_from_the_learned_potential_A": [[2.92, 0.0, 7.16], [1.46, 1.46, 7.07], [1.46, 1.46, 9.23], [2.92, 20.46, 9.24], [0.0, 0.0, 11.31], [1.46, 1.46, 11.31], [1.45, 1.47, 13.43], [2.92, 20.46, 13.39], [0.01, 20.43, 15.49], [1.43, 1.43, 15.48], [1.38, 1.37, 17.58], [0.02, 20.36, 17.56], [2.92, 2.93, 7.16], [1.46, 4.39, 7.07], [1.46, 4.38, 9.23], [2.92, 2.92, 9.24], [0.0, 2.92, 11.31], [1.46, 4.39, 11.31], [1.45, 4.38, 13.44], [2.91, 2.93, 13.41], [2.88, 2.94, 15.6], [1.42, 4.39, 15.55], [1.44, 4.39, 17.83], [2.84, 2.83, 17.58], [2.92, 5.85, 7.16], [1.46, 7.31, 7.07], [1.46, 7.31, 9.23], [2.92, 5.85, 9.24], [0.0, 5.85, 11.31], [1.46, 7.31, 11.31], [1.46, 7.3, 13.42], [2.91, 5.84, 13.4], [2.89, 5.84, 15.6], [1.46, 7.33, 15.48], [1.43, 7.41, 17.58], [2.86, 5.94, 17.59], [2.92, 8.77, 7.16], [1.46, 10.23, 7.07], [1.46, 10.23, 9.23], [2.92, 8.77, 9.24], [0.0, 8.77, 11.31], [1.46, 10.23, 11.31], [1.47, 10.23, 13.39], [0.0, 8.77, 13.38], [0.03, 8.8, 15.48], [1.48, 10.27, 15.43], [1.51, 10.33, 17.54], [0.05, 8.88, 17.5], [2.92, 11.7, 7.16], [1.46, 13.16, 7.07], [1.46, 13.16, 9.23], [2.92, 11.69, 9.24], [0.0, 11.69, 11.31], [1.46, 13.16, 11.31], [1.47, 13.15, 13.38], [0.01, 11.69, 13.36], [0.01, 11.72, 15.46], [1.49, 13.17, 15.42], [1.51, 13.19, 17.53], [0.01, 11.76, 17.46], [2.92, 14.62, 7.16], [1.46, 16.08, 7.07], [1.46, 16.08, 9.23], [2.92, 14.62, 9.24], [0.0, 14.62, 11.31], [1.46, 16.08, 11.31], [1.47, 16.08, 13.38], [0.01, 14.62, 13.36], [0.04, 14.62, 15.44], [1.48, 16.06, 15.42], [1.48, 16.04, 17.54], [0.07, 14.61, 17.45], [2.92, 17.54, 7.16], [1.46, 19.0, 7.07], [1.46, 19.0, 9.23], [2.92, 17.54, 9.24], [0.0, 17.54, 11.31], [1.46, 19.0, 11.31], [1.46, 19.0, 13.39], [0.01, 17.54, 13.37], [0.0, 17.51, 15.46], [1.47, 18.98, 15.44], [1.5, 18.89, 17.55], [2.92, 17.46, 17.47], [2.48, 8.6, 31.33], [1.01, 9.46, 29.09], [2.47, 10.31, 27.91], [2.47, 8.61, 26.74], [1.01, 9.46, 24.52], [2.46, 8.58, 22.27], [2.41, 10.22, 21.04], [0.87, 9.24, 19.89], [1.02, 6.04, 31.33], [2.47, 6.9, 29.09], [1.01, 7.75, 27.91], [1.01, 6.05, 26.74], [2.47, 6.9, 24.52], [1.03, 6.1, 22.43], [1.02, 7.66, 21.16], [2.6, 6.64, 19.89], [2.48, 3.49, 31.33], [1.01, 4.34, 29.09], [2.47, 5.19, 27.91], [2.47, 3.49, 26.74], [1.01, 4.35, 24.52], [2.51, 3.45, 22.47], [2.5, 5.19, 21.4], [1.05, 4.35, 20.39], [1.02, 0.93, 31.33], [2.47, 1.78, 29.09], [1.01, 2.64, 27.91], [1.01, 0.93, 26.74], [2.47, 1.79, 24.52], [1.02, 0.93, 22.3], [1.07, 2.63, 21.29], [2.58, 2.06, 19.88], [2.48, 18.83, 31.33], [1.01, 19.69, 29.09], [2.47, 0.08, 27.91], [2.47, 18.84, 26.74], [1.01, 19.69, 24.52], [2.47, 18.87, 22.23], [2.45, 0.19, 21.06], [0.95, 19.92, 19.9], [1.02, 16.28, 31.33], [2.47, 17.13, 29.09], [1.01, 17.98, 27.91], [1.01, 16.28, 26.74], [2.47, 17.14, 24.52], [0.98, 16.31, 22.18], [1.04, 18.08, 21.04], [2.57, 17.3, 19.77], [2.48, 13.72, 31.33], [1.01, 14.57, 29.09], [2.47, 15.43, 27.91], [2.47, 13.72, 26.74], [1.01, 14.58, 24.52], [2.43, 13.71, 22.18], [2.39, 15.46, 21.01], [0.83, 14.59, 19.84], [1.02, 11.16, 31.33], [2.47, 12.01, 29.09], [1.01, 12.87, 27.91], [1.01, 11.16, 26.74], [2.47, 12.02, 24.52], [0.99, 11.13, 22.19], [1.0, 12.83, 21.03], [2.57, 11.89, 19.78]], "relaxed_positions_A": [[2.92, 0.0, 7.16], [1.46, 1.46, 7.07], [1.46, 1.46, 9.23], [2.92, 20.46, 9.24], [0.0, 0.0, 11.31], [1.46, 1.46, 11.31], [1.46, 1.47, 13.43], [2.92, 20.46, 13.4], [0.02, 20.45, 15.56], [1.46, 1.44, 15.51], [1.39, 1.4, 17.74], [0.05, 20.36, 17.56], [2.92, 2.93, 7.16], [1.46, 4.39, 7.07], [1.46, 4.38, 9.23], [2.92, 2.92, 9.24], [0.0, 2.92, 11.31], [1.46, 4.39, 11.31], [1.46, 4.39, 13.44], [2.92, 2.93, 13.41], [2.89, 2.93, 15.63], [1.42, 4.39, 15.54], [1.53, 4.39, 17.91], [2.88, 2.86, 17.62], [2.92, 5.85, 7.16], [1.46, 7.31, 7.07], [1.46, 7.31, 9.23], [2.92, 5.85, 9.24], [0.0, 5.85, 11.31], [1.46, 7.31, 11.31], [1.46, 7.3, 13.42], [2.92, 5.84, 13.41], [2.9, 5.84, 15.63], [1.46, 7.33, 15.51], [1.43, 7.39, 17.74], [2.88, 5.92, 17.62], [2.92, 8.77, 7.16], [1.46, 10.23, 7.07], [1.46, 10.23, 9.23], [2.92, 8.77, 9.24], [0.0, 8.77, 11.31], [1.46, 10.23, 11.31], [1.46, 10.23, 13.4], [0.0, 8.77, 13.4], [0.03, 8.79, 15.55], [1.47, 10.26, 15.48], [1.48, 10.32, 17.68], [0.06, 8.87, 17.55], [2.92, 11.7, 7.16], [1.46, 13.16, 7.07], [1.46, 13.16, 9.23], [2.92, 11.69, 9.24], [0.0, 11.69, 11.31], [1.46, 13.16, 11.31], [1.47, 13.15, 13.38], [0.0, 11.69, 13.38], [-0.01, 11.71, 15.51], [1.47, 13.17, 15.46], [1.48, 13.19, 17.66], [-0.03, 11.75, 17.53], [2.92, 14.62, 7.16], [1.46, 16.08, 7.07], [1.46, 16.08, 9.23], [2.92, 14.62, 9.24], [0.0, 14.62, 11.31], [1.46, 16.08, 11.31], [1.47, 16.08, 13.38], [0.0, 14.62, 13.38], [0.03, 14.62, 15.5], [1.47, 16.07, 15.46], [1.46, 16.05, 17.66], [0.06, 14.61, 17.51], [2.92, 17.54, 7.16], [1.46, 19.0, 7.07], [1.46, 19.0, 9.23], [2.92, 17.54, 9.24], [0.0, 17.54, 11.31], [1.46, 19.0, 11.31], [1.47, 19.0, 13.4], [0.0, 17.54, 13.38], [-0.01, 17.52, 15.52], [1.47, 18.97, 15.48], [1.51, 18.92, 17.68], [2.89, 17.47, 17.53], [2.27, 8.61, 31.53], [0.8, 9.47, 29.3], [2.26, 10.32, 28.12], [2.26, 8.62, 26.94], [0.8, 9.47, 24.73], [2.26, 8.59, 22.46], [2.23, 10.24, 21.23], [0.67, 9.27, 20.03], [0.81, 6.05, 31.53], [2.26, 6.91, 29.3], [0.8, 7.76, 28.12], [0.8, 6.06, 26.94], [2.26, 6.91, 24.73], [0.81, 6.08, 22.6], [0.82, 7.69, 21.35], [2.35, 6.73, 20.17], [2.27, 3.5, 31.53], [0.8, 4.35, 29.3], [2.26, 5.2, 28.12], [2.26, 3.5, 26.94], [0.8, 4.36, 24.73], [2.28, 3.48, 22.64], [2.27, 5.2, 21.53], [0.81, 4.34, 20.44], [0.81, 0.94, 31.53], [2.26, 1.79, 29.3], [0.8, 2.65, 28.12], [0.8, 0.94, 26.94], [2.26, 1.8, 24.73], [0.79, 0.94, 22.51], [0.84, 2.66, 21.47], [2.34, 1.95, 20.18], [2.27, 18.84, 31.53], [0.8, 19.7, 29.3], [2.26, 0.09, 28.12], [2.26, 18.85, 26.94], [0.8, 19.7, 24.73], [2.25, 18.87, 22.4], [2.21, 0.17, 21.29], [0.67, 19.9, 20.02], [0.81, 16.29, 31.53], [2.26, 17.14, 29.3], [0.8, 17.99, 28.12], [0.8, 16.29, 26.94], [2.26, 17.15, 24.73], [0.78, 16.3, 22.36], [0.82, 18.07, 21.21], [2.37, 17.28, 19.95], [2.27, 13.73, 31.53], [0.8, 14.58, 29.3], [2.26, 15.44, 28.12], [2.26, 13.73, 26.94], [0.8, 14.59, 24.73], [2.24, 13.71, 22.36], [2.21, 15.46, 21.19], [0.65, 14.59, 19.96], [0.81, 11.17, 31.53], [2.26, 12.02, 29.3], [0.8, 12.88, 28.12], [0.8, 11.17, 26.94], [2.26, 12.03, 24.73], [0.79, 11.14, 22.38], [0.81, 12.84, 21.2], [2.38, 11.91, 19.96]], "largest_force_eV_per_A": 0.051}, "run_times": ["structure search with the learned potential PET-MAD and D3 (148 atoms): 235 s on 16 vCPUs (AMD EPYC).", "r²SCAN+rVV10 relaxation of a slab in our DFT code, 5 runs (64 to 148 atoms): 36 to 676 s each on 16 vCPUs (AMD EPYC).", "r²SCAN+rVV10 single point of a slab in our DFT code, 5 runs (64 to 148 atoms): 37 to 298 s each on 16 vCPUs (AMD EPYC, Intel Xeon)."]}